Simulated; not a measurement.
{"formula": "Mg2Rh12As7", "space_group": "P-6", "property": "orbital make-up of the electronic states", "method": {"name": "r²SCAN, with Löwdin's projections of the states", "program": "our DFT code", "known_error": "In our tests on 61 crystals, our DFT code and VASP agreed within 0.05 eV on a centre and 1 point on a share nine times in ten, but another choice of orbitals often changes a share by 10 to 60% of itself, and typically moves a centre by 0.1 eV, or by 0.3 for an early metal's d and 0.7 for a metal's p."}, "notes": ["Our DFT code projects the states on free atoms' orbitals, made orthogonal by Löwdin's method, and our own script averages over energy, so counts and shares are approximate.", "A shell's centre is the mean energy of the middle 80% of its filled states, over all its element's atoms, and its marks are the means around their 10% and 90% points. Its count includes its share of the bonds, so a formally empty shell has one too.", "Energies are from the Fermi level, and states are counted down to −12 eV, or −17 for As 4s and As 4p. A shell may have gaps between its marks, so its centre is a mean and needn't be a level. Weight in a distant band can pull a mark far out, and the centre too.", "Densities of states are of both spins, and are converged to about 5%, except beside narrow peaks and in dips. Those at the Fermi level are averaged over about 0.1 eV, so beside a steep edge they take in its tail.", "The rest of the states lies in shells that aren't named, such as most elements' outer s, or in no orbital, as between the atoms. Most metals' empty p shells aren't projected on, so their neighbours' counts and shares take in part of that weight."], "structure": {"cell": {"a": 9.991, "c": 3.714}, "sites": [["Mg", "1a", 0, 0, 0], ["Mg", "1d", "1/3", "2/3", 0.5], ["Rh", "3j", 0.123, 0.4106, 0], ["Rh", "3j", 0.3962, 0.2131, 0], ["Rh", "3k", 0.0456, 0.7865, 0.5], ["Rh", "3k", 0.5266, 0.0815, 0.5], ["As", "1e", "2/3", "1/3", 0], ["As", "3j", 0.0707, 0.6214, 0], ["As", "3k", 0.2609, 0.04, 0.5]], "relaxed_in": "r²SCAN", "starting_structure": "a calculated one from the Alexandria database"}, "values": {"filled_shells": {"Rh 4d": {"electrons_per_atom": 8.3, "centre_eV": -2.88, "lower_mark_eV": -5.6, "upper_mark_eV": -1.1}, "As 4s": {"electrons_per_atom": 1.6, "centre_eV": -12.7, "lower_mark_eV": -13.3, "upper_mark_eV": -7.8}, "As 4p": {"electrons_per_atom": 3.5, "centre_eV": -5.26, "lower_mark_eV": -6.9, "upper_mark_eV": -1.9}}, "states_at_the_fermi_level_per_eV_per_atom": 0.47, "mean_states_per_eV_per_atom_in_ranges_from_the_fermi_level": {"−1.5 to 0 eV": 0.68, "−0.3 to 0 eV": 0.42, "0 to 0.3 eV": 0.38, "0 to 1.5 eV": 0.42}, "shares_at_the_fermi_level_percent": {"Rh 4d": 76, "As 4p": 15, "As 4s": 3, "the rest": 6}, "states_at_the_fermi_level_per_eV_per_atom_of_its_element": {"Rh 4d": 0.62, "As 4s": 0.048, "As 4p": 0.21}}, "ground_state": {"method": "r²SCAN", "program": "our DFT code", "energy_above_hull_meV_per_atom": 42, "magnetic_order": "none"}, "notes_on_the_results": {"notes": ["Within 1.5 eV of the Fermi level the density of states, per eV and atom and averaged over about 0.1 eV, is highest (1.45) at the lower end of that range. Within 1.5 eV of the Fermi level it is lowest (0.31) at −0.55 eV."]}, "run_times": {"this_property": ["Our DFT code, r²SCAN single point with density of states (21 atoms, 160 k-points, 1,152-point k-mesh for the density of states): 2.2 min on 16 vCPUs (Intel Xeon)."]}}